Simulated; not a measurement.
{"formula": "Hg3AsS4Br", "space_group": "P6_3mc", "property": "relaxed structure and ground state", "method": {"name": "PBE0", "program": "dft", "in_general": "The crystal is relaxed with density functional theory in a plane-wave PAW code, using PBE0, a hybrid functional with a quarter of exact exchange, with spin. DFT starts from a learned potential's guess (PET-MAD or PET-OMat) where that lies near the starting structure, and from the starting structure too where the guess goes far. A few collinear magnetic orders are tried wherever a moment survives, and the relaxation keeps the starting symmetry unless such an order lowers it. All this is at 0 K, for perfectly ordered crystals, without zero-point energy, spin–orbit coupling, a Hubbard U or long-range dispersion forces. Here r²SCAN relaxes each crystal first and searches its magnetic orders. PBE0 then relaxes it again on a coarser k-mesh, and its energy is corrected to the usual mesh by the change that r²SCAN shows between the two. In HSE06, where we tested it, that leaves an error of about 2 meV per atom in an insulator, and up to 20 in a metal. Where both functionals give a crystal no moments and a gap of over 0.15 eV, and r²SCAN shows that the coarser mesh displaces its structure, that is corrected in the same way.", "caveats": ["Here k is in the reciprocal axes of the conventional cell. PBE0 is meant for wide gaps. In our tests, those that it put under 5 eV were 0.5 eV too wide on average, though ZnO's and AgCl's were a little too narrow."]}, "values": {"volume_Å3_per_atom": 27.17, "density_g_per_cm3": 6.01, "formation_energy_eV_per_atom": -0.298, "band_gap_eV": 3.2, "least_direct_gap_eV": 3.36, "magnetic_order": "none"}, "structure": {"cell": {"a": 7.49, "c": 10.066}, "sites": [["Hg", "6c", 0.4976, 0.5024, 0], ["As", "2a", 0, 0, 0.0088], ["S", "2b", "1/3", "2/3", 0.1218], ["S", "6c", 0.1494, 0.8506, 0.3909], ["Br", "2b", "1/3", "2/3", 0.7047]], "relaxed_in": "PBE0", "starting_structure": "a measured one from the Crystallography Open Database", "before_relaxation": {"space_group": "P6_3mc", "cell": {"a": 7.43, "c": 9.364}, "sites": [["Hg", "6c", 0.4954, 0.5046, 0], ["As", "2a", 0, 0, 0.018], ["S", "2b", "1/3", "2/3", 0.137], ["S", "6c", 0.1488, 0.8512, 0.3852], ["Br", "2b", "1/3", "2/3", 0.7216]]}}, "measured": ["Measured at an unlisted temperature: a = 7.430 Å and c = 9.364 Å (Inorganic Chemistry, 2000; COD 4321634). The relaxed volume is 9.2% larger. In the measured cell, the relaxed fractional coordinates put every atom within 0.14 Å of its measured place."], "notes_on_the_results": {"notes": ["Relaxed Hg₃AsS₄Br: space group P6_3mc, 18 atoms in the primitive cell, 27.17 Å³ per atom, 6.01 g/cm³", "Neighbours: Hg has 3 S (1 at 2.46 and 2 at 2.55 Å) and 1 Br at 3.01 Å [HgS₃Br, with angles of 91, 107, 109 and 124°]. As has 3 S at 2.27 Å [AsS₃ trigonal pyramid]. S1 has 3 Hg at 2.46 Å. S2 has 1 As at 2.27 Å and 2 Hg at 2.55 Å. Br has 3 Hg at 3.01 Å. The shortest Hg–Hg distance is 3.69 Å.", "The strongest bonds, judged by their lengths, form layers, and the shortest contact between those is S–S at 3.61 Å.", "Formation energy: −0.298 eV per atom, from bcc Hg (space group Im-3m; PBE0 puts this form 18 meV per atom lower than α-Hg), grey As (space group R-3m), orthorhombic S₈ (space group Fddd) and solid Br₂ (space group Cmce).", "Magnetism: no moments.", "r²SCAN had relaxed the crystal to 26.09 Å³ per atom.", "Band gap (PBE0): 3.20 eV, indirect, from a point near k = (0.28, 0.17, 0) to Γ. The least direct gap is 3.36 eV, at Γ. On this structure r²SCAN's gap is 1.92 eV, and its least direct gap is 2.07 eV. Here k is in the reciprocal axes of the conventional cell. PBE0 is meant for wide gaps. In our tests, those that it put under 5 eV were 0.5 eV too wide on average, though ZnO's and AgCl's were a little too narrow."]}, "run_times": {"this_calculation": ["The learned potential PET-MAD, first guess at the structure, which DFT may not use (18 atoms): 10 s on 4 vCPUs (AMD EPYC).", "r²SCAN single point, 3 runs (18 atoms): from 19 s (18 k-points) to 37 s (100 k-points) on 4 vCPUs (AMD EPYC), summing to 89 s.", "r²SCAN relaxation (18 atoms, 3×3×3 k-mesh, 7 steps): 44 s on 4 vCPUs (AMD EPYC).", "r²SCAN relaxation (18 atoms, 100 k-points, 2 steps): 11 s on 16 vCPUs (AMD EPYC).", "PBE0 relaxation (18 atoms, 18 k-points, 7 steps): 2.1 min on 16 vCPUs (Intel Xeon).", "r²SCAN single point with band energies, 2 runs (18 atoms, 3×3×3 k-mesh): 34 s (bands at 17 k-points) and 37 s (bands at 22 k-points) on 4 vCPUs.", "PBE0 single point with band energies (18 atoms, 3×3×3 k-mesh, bands at 1 k-point): 72 s on 16 vCPUs (Intel Xeon).", "Together these used 71 vCPU-minutes."]}}